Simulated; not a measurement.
{"material": "amorphous SiO₂/largely crystalline HfO₂ with an oxide layer of 75% Dy and 25% Al", "family": "dipole layers between amorphous silica and largely crystalline hafnia", "design": {"dopant": "Dy", "codopant": "Al", "share": 25}, "added_cations_1e14_per_cm2": {"Al": 1.81, "Dy": 5.44}, "method": "Learned potentials made this structure. NEP89 quenched the two films, and PET-MAD relaxed them, and then, with every mass set to 25 u, melted the middle of the stack at 5000 K, held it at 3200 K for 4.5 ps, cooled it to 1400 K in 9 ps and then to 100 K, and relaxed it. r²SCAN in our DFT code at 500 eV (PAW, Γ point, dipole correction) then relaxed it for up to 12 steps, towards 0.12 eV/Å. Atoms tagged 0 stayed where the potentials put them, and those tagged 2 moved as one body. The undoped stacks' and crystalline oxides' values were calculated beforehand in our DFT code, with the same PAW files. A threshold shift is the vacuum step of a blank, which is the same stack with a layer of HfO₂, less this stack's. The learned potential is poor for open 4f shells, so it melted Y in place of Dy, and only the DFT relaxation tells the two apart. There Dy is trivalent, with its 4f electrons held in the core, so their levels are left out of the gap.", "check_against_measurements": "This method missed its check: for six elements, differences between mean shifts were 0.32 V off, where 0.25 was allowed and predicting no change gives 0.44. That supports a large change's direction, and not its size. The other quantities are unchecked. Measured with Al alone, in other stacks: +40 mV for each 10¹⁴/cm² (Suarez-Segovia et al., IEEE Electron Device Letters), and +0.12 V for 0.56 nm of its oxide (Zheng et al., IEEE Transactions on Electron Devices, 2022). Measured with Dy alone, in other stacks: about −0.25 V from a 1 nm cap, of which an unknown share reached the interface (Van Elshocht et al., Journal of Vacuum Science and Technology B 27, 209, 2009).", "limits": "There is no silicon channel, gate metal or fixed charge, and the layer was put at the interface by hand. The potentials have no explicit long-range electrostatics. PET-MAD's energies favour large dipoles more than r²SCAN's do, so it probably exaggerates differences between layers. The slab's free faces can set its gap. The melt's height is fixed by an assumed volume for each oxide, which the added thickness mostly repeats.", "note": "This is one small glass. Its step scatters from glass to glass by 0.6 to 1.2 V, depending on the layer, so only the mean of many is a prediction. A state's shares are as our DFT code divides it among the atoms, and another division would give other shares.", "caution": "Some of these results are doubtful; see the notes after them.", "zero_of_the_shifts": "The blank only adds HfO₂ to HfO₂, which should shift nothing, yet its vacuum step lies 0.26 ± 0.05 V from that of the stack with no layer, for an unknown cause. So the zero of these shifts is unsure by about that much, and those from the blank were mostly more negative than the measured ones.", "threshold_shift_of_all_cells_V": {"mean": -0.287, "standard_error": 0.082, "cells": 128, "mean_from_the_stack_with_no_layer": -0.023}, "r2SCAN": {"vacuum_step_hafnia_less_silica_eV": -0.689, "slab_gap_eV": 4.07, "highest_filled_state_shares": {"Si": 0.0, "O": 0.96, "Hf": 0.04, "Dy": 0.0, "Al": 0.0}, "lowest_empty_state_shares": {"Si": 0.0, "O": 0.47, "Hf": 0.52, "Dy": 0.0, "Al": 0.0}, "threshold_shift_V": -0.703, "largest_force_left_eV_per_angstrom": 0.1, "dopants": {"Al": {"effective_coordination_number": 4.37, "oxygen_bond_angstrom": 1.793, "share_of_its_oxygens_on_Si": 0.11, "share_of_its_oxygens_on_Hf": 0.78}, "Dy": {"effective_coordination_number": 5.25, "oxygen_bond_angstrom": 2.254, "share_of_its_oxygens_on_Si": 0.35, "share_of_its_oxygens_on_Hf": 0.57}}, "Si_O_Si_bridges": 45, "oxygens_on_one_Si": 6, "O_O_bonds": 0}, "structure_from_the_learned_potentials": {"cell_angstrom": [10.5, 10.5, 29.0], "elements": "Si O O O O O O O O O Si Si O Si O O O O O Si O O Si Si Si O O Si O O O O O Si Si Si Si O O O Si O Si O O Si O Si O O O O O O O Si Si O O Si O Si Si O O Si O O O O O Si Hf Hf O Hf Hf O O O Hf O Hf O O O O O O O O O O O Hf Hf O O O O O O O O O O O Hf O O O Hf O Hf Hf O Hf O O Hf O Hf Hf O O Hf O O Hf O O Hf Hf O Hf O O O Hf O Hf O O Hf Dy O O O O Dy Dy O Dy O Al O O O O Al Dy O Dy O", "tags": "01001000000011111010000110011010001111010101011010101011001001100001111011121212221222222221112211222112122112121211121212221112211121211112122111111111111111111111", "positions_angstrom": [[1.001, 0.464, 6.265], [0.741, 9.201, 10.082], [0.733, 9.462, 5.638], [10.414, 1.648, 5.923], [3.019, 7.925, 10.33], [9.079, 9.995, 8.602], [3.467, 5.588, 7.477], [7.79, 6.24, 5.277], [2.524, 7.428, 5.652], [0.857, 7.606, 7.59], [3.625, 1.691, 6.728], [9.263, 5.832, 5.86], [3.246, 0.619, 14.089], [4.58, 8.275, 10.659], [7.599, 3.91, 12.422], [0.967, 1.199, 12.838], [7.314, 9.288, 13.144], [1.061, 4.887, 7.826], [8.626, 1.903, 15.579], [0.24, 6.236, 8.22], [2.949, 3.075, 7.215], [9.174, 3.035, 7.956], [0.988, 7.881, 5.987], [8.904, 4.107, 11.432], [3.893, 3.23, 10.726], [4.939, 6.402, 5.329], [7.831, 2.153, 5.899], [1.824, 0.011, 13.584], [10.475, 6.449, 9.79], [4.55, 7.909, 7.409], [7.426, 2.485, 10.262], [6.599, 3.22, 7.956], [0.977, 0.293, 7.871], [2.572, 4.368, 8.089], [10.282, 1.274, 11.704], [0.089, 10.378, 9.147], [10.193, 6.714, 11.367], [7.48, 9.253, 10.503], [10.41, 6.859, 5.267], [4.762, 8.178, 12.255], [3.802, 6.824, 6.444], [9.777, 2.806, 11.865], [9.294, 2.764, 6.333], [8.545, 4.567, 9.902], [5.089, 1.95, 6.061], [8.294, 9.233, 11.92], [3.033, 4.087, 9.612], [7.906, 3.385, 8.934], [2.997, 2.932, 11.986], [3.947, 0.714, 7.962], [6.114, 1.651, 12.48], [9.305, 6.053, 7.484], [0.162, 1.171, 10.133], [6.349, 5.993, 7.439], [9.747, 5.326, 12.09], [6.488, 2.898, 11.598], [7.565, 9.588, 8.933], [6.233, 4.165, 5.502], [1.13, 7.21, 11.917], [6.339, 5.727, 5.832], [6.504, 0.295, 8.707], [4.961, 0.578, 9.215], [1.751, 8.497, 11.133], [2.498, 0.951, 5.817], [7.126, 8.416, 7.914], [6.422, 2.822, 6.37], [9.533, 4.225, 5.607], [9.144, 7.847, 11.773], [5.531, 7.324, 9.732], [5.304, 3.96, 11.206], [4.676, 9.861, 10.254], [5.906, 7.376, 8.144], [2.058, 8.821, 19.344], [6.854, 1.867, 16.432], [9.971, 9.761, 17.027], [8.857, 7.031, 23.304], [5.685, 7.938, 16.53], [1.853, 8.286, 21.72], [3.64, 9.858, 20.007], [1.856, 0.311, 21.915], [3.606, 9.698, 22.204], [5.355, 8.286, 21.722], [5.237, 5.709, 19.513], [0.109, 5.882, 23.728], [3.606, 3.075, 23.675], [8.856, 5.559, 21.918], [0.106, 8.321, 23.677], [5.354, 3.035, 21.718], [7.102, 3.074, 23.674], [7.105, 8.324, 23.679], [3.607, 0.635, 23.728], [5.787, 7.095, 18.318], [4.097, 3.524, 15.73], [5.07, 9.579, 17.628], [3.606, 4.446, 22.204], [0.106, 9.696, 22.206], [5.072, 6.272, 15.515], [3.518, 4.617, 20.088], [0.106, 3.073, 23.673], [7.105, 0.634, 23.733], [1.856, 3.036, 21.719], [7.359, 0.809, 18.044], [0.563, 7.399, 17.2], [3.606, 5.884, 23.731], [5.649, 0.801, 15.343], [8.855, 8.286, 21.722], [5.358, 0.31, 21.914], [9.069, 7.225, 16.914], [7.076, 5.3, 20.164], [5.355, 5.56, 21.915], [0.331, 4.032, 20.073], [7.105, 9.696, 22.208], [2.988, 7.093, 19.259], [1.857, 7.031, 23.302], [5.492, 0.12, 19.216], [0.285, 9.988, 19.994], [8.998, 10.21, 18.767], [8.855, 0.31, 21.919], [1.929, 7.682, 15.124], [5.356, 1.781, 23.302], [7.133, 9.954, 20.086], [8.856, 1.782, 23.304], [5.355, 7.031, 23.304], [7.104, 5.885, 23.728], [2.326, 9.54, 17.417], [3.869, 0.191, 16.263], [0.984, 10.148, 14.929], [0.106, 0.634, 23.729], [1.857, 1.783, 23.302], [8.634, 8.214, 18.781], [8.848, 5.722, 18.134], [1.727, 5.496, 19.483], [7.104, 4.447, 22.203], [4.836, 1.587, 17.816], [0.107, 4.447, 22.203], [9.496, 5.868, 15.415], [5.036, 4.472, 17.921], [6.887, 3.856, 15.881], [8.798, 6.564, 19.884], [1.858, 5.561, 21.912], [3.382, 3.118, 17.66], [3.602, 8.325, 23.674], [8.855, 3.036, 21.72], [0.774, 2.045, 20.008], [0.165, 1.399, 16.332], [2.57, 5.224, 14.124], [2.151, 9.424, 12.418], [4.467, 8.957, 15.147], [4.6, 1.913, 10.034], [2.579, 3.082, 14.085], [5.451, 10.261, 13.315], [9.293, 0.042, 12.001], [3.584, 7.109, 13.949], [2.448, 1.706, 16.408], [1.124, 8.826, 16.25], [0.279, 6.783, 20.009], [7.509, 8.108, 16.057], [10.047, 1.578, 18.504], [0.469, 3.391, 15.096], [5.354, 4.671, 16.152], [8.845, 3.961, 14.667], [1.987, 4.663, 17.657], [1.177, 5.641, 15.758], [2.377, 2.07, 19.081]]}, "structure_after_r2SCAN": {"cell_angstrom": [10.5, 10.5, 29.0], "elements": "Si O O O O O O O O O Si Si O Si O O O O O Si O O Si Si Si O O Si O O O O O Si Si Si Si O O O Si O Si O O Si O Si O O O O O O O Si Si O O Si O Si Si O O Si O O O O O Si Hf Hf O Hf Hf O O O Hf O Hf O O O O O O O O O O O Hf Hf O O O O O O O O O O O Hf O O O Hf O Hf Hf O Hf O O Hf O Hf Hf O O Hf O O Hf O O Hf Hf O Hf O O O Hf O Hf O O Hf Dy O O O O Dy Dy O Dy O Al O O O O Al Dy O Dy O", "tags": "01001000000011111010000110011010001111010101011010101011001001100001111011121212221222222221112211222112122112121211121212221112211121211112122111111111111111111111", "positions_angstrom": [[1.001, 0.464, 6.265], [0.698, 9.175, 10.009], [0.733, 9.462, 5.638], [10.414, 1.648, 5.923], [3.014, 7.949, 10.163], [9.079, 9.995, 8.602], [3.467, 5.588, 7.477], [7.79, 6.24, 5.277], [2.524, 7.428, 5.652], [0.857, 7.606, 7.59], [3.625, 1.691, 6.728], [9.263, 5.832, 5.86], [3.217, 0.636, 13.892], [4.559, 8.266, 10.587], [7.587, 3.929, 12.371], [0.936, 1.256, 12.724], [7.292, 9.302, 13.107], [1.061, 4.887, 7.826], [8.473, 1.924, 15.358], [0.24, 6.236, 8.22], [2.949, 3.075, 7.215], [9.174, 3.035, 7.956], [0.988, 7.881, 5.987], [8.884, 4.175, 11.383], [3.91, 3.232, 10.691], [4.939, 6.402, 5.329], [7.831, 2.153, 5.899], [1.805, 0.04, 13.397], [10.452, 6.461, 9.781], [4.55, 7.909, 7.409], [7.45, 2.469, 10.239], [6.599, 3.22, 7.956], [0.977, 0.293, 7.871], [2.572, 4.368, 8.089], [10.235, 1.339, 11.624], [0.073, 10.383, 9.122], [10.214, 6.762, 11.36], [7.488, 9.218, 10.49], [10.41, 6.859, 5.267], [4.708, 8.134, 12.166], [3.802, 6.824, 6.444], [9.783, 2.882, 11.741], [9.294, 2.764, 6.333], [8.476, 4.62, 9.863], [5.089, 1.95, 6.061], [8.295, 9.273, 11.908], [3.038, 4.108, 9.605], [7.906, 3.385, 8.934], [3.008, 2.896, 11.923], [3.947, 0.714, 7.962], [6.112, 1.645, 12.414], [9.305, 6.053, 7.484], [0.155, 1.186, 10.076], [6.349, 5.993, 7.439], [9.701, 5.394, 12.063], [6.494, 2.896, 11.554], [7.565, 9.588, 8.933], [6.233, 4.165, 5.502], [1.202, 7.203, 11.83], [6.339, 5.727, 5.832], [6.504, 0.295, 8.707], [4.968, 0.582, 9.204], [1.762, 8.496, 11.002], [2.498, 0.951, 5.817], [7.126, 8.416, 7.914], [6.422, 2.822, 6.37], [9.533, 4.225, 5.607], [9.24, 7.946, 11.796], [5.536, 7.302, 9.717], [5.323, 3.967, 11.143], [4.691, 9.868, 10.252], [5.906, 7.376, 8.144], [1.818, 8.523, 18.905], [6.701, 1.887, 16.208], [9.79, 9.568, 16.635], [8.665, 6.766, 22.874], [5.555, 7.914, 16.264], [1.661, 8.021, 21.289], [3.425, 9.609, 19.626], [1.664, 0.046, 21.484], [3.414, 9.433, 21.773], [5.164, 8.021, 21.291], [4.988, 5.71, 19.201], [-0.083, 5.617, 23.297], [3.414, 2.81, 23.244], [8.664, 5.294, 21.488], [-0.086, 8.056, 23.246], [5.162, 2.77, 21.288], [6.91, 2.809, 23.243], [6.913, 8.059, 23.249], [3.415, 0.37, 23.298], [5.663, 7.068, 18.037], [4.056, 3.424, 15.502], [4.926, 9.534, 17.347], [3.414, 4.182, 21.773], [-0.086, 9.431, 21.776], [4.915, 6.26, 15.246], [3.332, 4.325, 19.648], [-0.085, 2.808, 23.242], [6.913, 0.369, 23.302], [1.664, 2.771, 21.288], [7.209, 0.78, 17.774], [0.61, 7.433, 17.159], [3.415, 5.619, 23.3], [5.571, 0.727, 15.151], [8.663, 8.021, 21.291], [5.166, 0.045, 21.484], [9.015, 7.335, 16.588], [6.868, 5.186, 19.757], [5.163, 5.296, 21.484], [0.178, 3.764, 19.67], [6.914, 9.432, 21.778], [2.893, 6.842, 18.983], [1.666, 6.766, 22.871], [5.268, 0.032, 18.966], [0.116, 9.817, 19.591], [8.78, 10.107, 18.418], [8.663, 0.045, 21.488], [1.7, 7.656, 14.858], [5.165, 1.516, 22.871], [6.941, 9.774, 19.687], [8.664, 1.517, 22.873], [5.164, 6.766, 22.874], [6.912, 5.62, 23.298], [2.222, 9.526, 17.112], [3.727, 0.178, 16.031], [0.933, 10.148, 14.699], [-0.085, 0.369, 23.298], [1.665, 1.518, 22.871], [8.497, 8.111, 18.473], [8.757, 5.689, 17.668], [1.512, 5.279, 19.159], [6.913, 4.182, 21.773], [4.702, 1.539, 17.586], [-0.085, 4.182, 21.772], [9.455, 6.026, 15.084], [4.872, 4.496, 17.618], [6.773, 3.899, 15.657], [8.581, 6.384, 19.465], [1.667, 5.296, 21.481], [3.281, 3.082, 17.459], [3.41, 8.06, 23.243], [8.663, 2.771, 21.289], [0.68, 1.731, 19.639], [0.017, 1.38, 16.006], [2.461, 5.186, 13.974], [2.158, 9.476, 12.229], [4.296, 8.928, 14.904], [4.623, 1.931, 9.988], [2.452, 3.055, 13.992], [5.384, 10.226, 13.164], [9.227, 0.13, 11.944], [3.417, 7.094, 13.75], [2.306, 1.727, 16.11], [1.008, 8.818, 15.995], [0.078, 6.553, 19.691], [7.376, 8.103, 15.803], [9.915, 1.394, 18.127], [0.3, 3.416, 14.921], [5.218, 4.668, 15.878], [8.705, 4.048, 14.554], [1.816, 4.529, 17.326], [1.051, 5.627, 15.543], [2.264, 1.839, 18.723]]}, "notes_on_the_results": {"known_limit": "Where our DFT code holds a lanthanide's 4f shell in the core, it uses pslibrary's PAW files with an added f projector. That projector was set by agreement with VASP, so a repeat in VASP isn't wholly independent. "}, "run_times": ["melt and quench of 2 cells with the learned potential PET-MAD, 64 runs (164 atoms): 2,226 to 5,604 s each on 4 vCPUs (AMD EPYC, Intel Xeon).", "r²SCAN relaxation in our DFT code, 128 runs (164 atoms): 126 to 999 s each on 16 vCPUs (AMD EPYC, Intel Xeon).", "HSE06 single point in our DFT code, 4 runs (164 atoms): 630 to 1,630 s each on 16 vCPUs (AMD EPYC, Intel Xeon)."]}